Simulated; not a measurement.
{"formula": "Sr4CuTi3O12", "space_group": "Im-3m", "property": "electric field gradients and quadrupole couplings", "method": {"name": "r²SCAN", "program": "dft", "known_error": "In our tests on 74 crystals, none a known magnet or with a U, 83 quadrupole couplings lay typically 10% from the measured ones, but small ones can be far off, and in four salts with nearly degenerate d orbitals Fe's Mössbauer splittings were mostly 1.6 to 3 times too large."}, "notes": ["The gradients are for atoms at rest. Vzz is the tensor's principal value of largest size. A coupling is the size of eQVzz/h, for the isotope's tabulated quadrupole moment Q (Stone, IAEA, INDC(NDS)-0833, 2021). A site's number counts its element's sites in the structure's order.", "The gradients are those of the magnetic state, whose order, uneven filling of the orbitals or slight distortion can give a site a gradient or an asymmetry that the structure's symmetry forbids. Where it makes a site's atoms differ, the largest is given. An NQR line leaves out the hyperfine field of that order, which would split it.", "The remaining notes are on the crystal's structure and ground state.", "Without a U, r²SCAN can turn an insulating oxide or halide with moments into a metal.", "r²SCAN can give a metal moments that are too large, or that the real one lacks, and can choose the wrong order."], "caution": "Some of these results are doubtful; see the notes after them.", "values": {"sites": {"Sr": {"Vzz_1e21_V_per_m2": -0.77, "asymmetry": 0.0, "isotope": "87Sr", "quadrupole_coupling_size_MHz": 5.7, "highest_NQR_line_MHz": 0.95}, "Cu": {"Vzz_1e21_V_per_m2": 0.0}, "Ti": {"Vzz_1e21_V_per_m2": 2.46, "asymmetry": 0.0, "Vzz_axis": "along ⟨100⟩ (towards a neighbouring O)", "isotope": "49Ti", "quadrupole_coupling_size_MHz": 14.7, "highest_NQR_line_MHz": 3.15}, "O1": {"Vzz_1e21_V_per_m2": 0.95, "asymmetry": 0.0, "isotope": "17O", "quadrupole_coupling_size_MHz": 0.59, "highest_NQR_line_MHz": 0.177}, "O2": {"Vzz_1e21_V_per_m2": 10.8, "asymmetry": 0.0, "isotope": "17O", "quadrupole_coupling_size_MHz": 6.68, "highest_NQR_line_MHz": 2.01}}}, "structure": {"cell": {"a": 7.778}, "sites": [["Sr", "8c", 0.25, 0.25, 0.25], ["Cu", "2a", 0, 0, 0], ["Ti", "6b", 0, 0.5, 0.5], ["O", "12d", 0.25, 0, 0.5], ["O", "12e", 0.2504, 0, 0]], "relaxed_in": "r²SCAN", "starting_structure": "a calculated one from the Alexandria database"}, "ground_state": {"method": "r²SCAN", "program": "dft", "energy_above_hull_meV_per_atom": 56, "magnetic_order": "ferromagnetic", "kind_of_order_is_decided_in_this_method": false}, "notes_on_the_results": {"notes": ["Among the atoms of Ti, Vzz lies along 3 different directions.", "At Sr, O1 and O2, a coarser mesh of k-points may change the gradient by up to a quarter, or by 0.04 × 10²¹ V/m² where it is small.", "The remaining notes are on the crystal's structure and ground state.", "The magnetic order is undecided, since the lowest states are too close to rank with confidence.", "The ground state's Fermi level lies about 1.5 eV below a gap of about 1.4 eV, with 3 holes between them for every 20 atoms."]}, "run_times": {"this_property": ["r²SCAN single point with electric field gradients, 2 runs (20 atoms, spin-polarised): 19 s (8×8×8 k-mesh) and 28 s (10×10×10 k-mesh) on 16 vCPUs (AMD EPYC)."]}}